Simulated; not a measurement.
{"formula": "Bi2S3", "space_group": "Pnma", "property": "the electronic and static permittivities, Born charges and optical vibrations at Γ", "method": {"name": "the dielectric response, starting from the crystal as relaxed in HSE06+D3", "program": "our DFT code", "as_run": ["Our DFT code calculated the response to a field and the vibrations at Γ by perturbation theory in HSE06+D3, for the relaxed crystal. The force constants come from a coarser k-mesh than usual, and are corrected by the change that r²SCAN shows between the two."], "in_general": "Perturbation theory gives the electronic permittivity and, except in most magnets, the Born charges. Where it can't take the ground state's functional, another stands in. Harmonic vibrations give the ions' part. Against measurements, r²SCAN's electronic permittivity was typically 5% off (HSE06's 2%), at worst 31% high or 66% low, and the top frequency 3%. Across 120 crystals, r²SCAN's static permittivity was typically 4% off below 20, and 21% above. Our DFT code gives the electrons' response and force constants. A repeat uses VASP. Our own scripts take slopes where runs give only forces or Berry phases, impose symmetry and sum rules, find the modes, and apply Gonze and Lee's formulas."}, "notes": ["Our DFT code calculated the response to a field and the vibrations at Γ by perturbation theory in HSE06+D3, for the relaxed crystal. The force constants come from a coarser k-mesh than usual, and are corrected by the change that r²SCAN shows between the two."], "caution": "Some of these results are doubtful; see the notes after them.", "structure": {"cell": {"a": 11.036, "b": 3.932, "c": 10.888}, "sites": [["Bi", "4c", 0.0094, 0.25, 0.1759], ["Bi", "4c", 0.3343, 0.25, 0.9688], ["S", "4c", 0.0496, 0.25, 0.6285], ["S", "4c", 0.2175, 0.25, 0.3054], ["S", "4c", 0.3776, 0.25, 0.558]], "relaxed_in": "HSE06+D3", "starting_structure": "a measured one from the Crystallography Open Database"}, "values": {"electronic_permittivity": null, "static_permittivity": null, "refractive_index": null, "birefringence": null, "lowest_optical_vibration_at_Γ_in_cm⁻¹": null, "highest_vibration_at_Γ_without_the_longitudinal_shift_in_cm⁻¹": null, "highest_vibration_at_Γ_with_the_longitudinal_shift_in_cm⁻¹": null}, "notes_on_the_results": {"notes": ["This tool's values are printed only as calculated, and are too unsure to count as results. The response to a field didn't converge with the k-points of our usual mesh, nor with those of a finer one.", "Electronic permittivity ε∞, with the ions held: 10.31 along a, 13.11 along b and 12.93 along c, with a mean of 12.12. Well below the gap and above the vibrations, the mean gives a refractive index of 3.481, and the birefringence is 0.410. Light that passes straight through the layers has indices of 3.596 and 3.621, which differ by 0.024.", "Born charges in e, as means over directions: Bi1 +5.65 (principal values +3.90, +5.65 and +7.40), Bi2 +5.17 (principal values +4.10, +4.57 and +6.84), S1 −3.70 (principal values −4.50, −4.23 and −2.39), S2 −3.33 (principal values −3.88, −3.65 and −2.45), S3 −3.79 (principal values −4.61, −4.44 and −2.33).", "Static permittivity, with the ions free and the cell held: 22.7 along a, 86.5 along b and 86.9 along c, with a mean of 65.3. For a field straight across the layers it is 22.7. Of the 53.2 that the ions add to the mean, 19.2 comes from the vibration at 115 cm⁻¹ (kinetic energy 81% S and 19% Bi), 8.65 from that at 121 cm⁻¹ (71% S and 29% Bi) and 7.83 from that at 67 cm⁻¹ (80% Bi and 20% S). The lowest vibration that adds 0.1 or more is at 31 cm⁻¹ (92% Bi), and adds 0.74. The polar vibrations' mean frequency, weighted by what each adds and taken over inverse squares, is 84 cm⁻¹.", "Optical vibrations at Γ, without the longitudinal shift, run from 27 to 318 cm⁻¹, and number 57. The lowest one's kinetic energy is 88% Bi and 12% S, and the highest one's 92% S. With the field that a long polar wave brings, the highest frequency in any direction is 319 cm⁻¹."], "on_the_method": {"caveats": ["This tool's values are printed only as calculated, and are too unsure to count as results."]}}, "run_times": {"this_calculation": ["Our DFT code, HSE06+D3 DFPT Γ-point phonons with their ground state (20 atoms, 12 k-points): 39 min on 32 vCPUs (Intel Xeon).", "Our DFT code, r²SCAN DFPT Γ-point phonons with their ground state, 2 runs (20 atoms): 4.1 min (12 k-points) and 6.4 min (32 k-points) on 16 vCPUs (Intel Xeon).", "Our DFT code, HSE06 single point (20 atoms, 12 k-points): 2.9 min on 16 vCPUs (Intel Xeon).", "Our DFT code, HSE06 DFPT permittivity and Born charges with their ground state, 2 runs (20 atoms): 14 min (12 k-points) and 5.5 h (63 k-points) on 32 vCPUs (AMD EPYC).", "Our DFT code, r²SCAN DFPT permittivity and Born charges with their ground state, 3 runs (20 atoms): from 76 s (12 k-points) to 10 min (32 k-points, 192-point k-mesh for the field's response in a reduced basis) on 16 vCPUs (AMD EPYC), summing to 15 min.", "Together these used 211 vCPU-hours."]}}